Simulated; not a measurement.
{"formula": "NiRh5Se8", "space_group": "F-43m", "property": "Bader charges", "method": {"name": "r²SCAN, with Bader's analysis of the density", "program": "our DFT code", "known_error": "In our tests on over 100 crystals, our DFT code's and VASP's mean charges of an element differed by 0.01 e in the median, and by about 0.3 e at most, in perchlorates, where our DFT code's match a calculation with all the electrons."}, "notes": ["Sites are numbered by element in the order of the structure's list, and are given only where an element's atoms differ by 0.05 e or more.", "A Bader charge is not an oxidation state: in a salt it's usually smaller, and in an alloy it also counts how the atoms share the space.", "Our own script averages the atoms' charges, and gives any maximum of the density on a bond between two like atoms of a non-metal or metalloid to those atoms.", "Electrons between the atoms, as in an electride, count as an atom's unless the density has a maximum there."], "values": {"mean_charges_e": {"Ni": 0.37, "Rh": 0.28, "Se": -0.22}, "charges_of_unlike_sites_e": {"Rh1": 0.16, "Rh2": 0.31, "Se1": -0.18, "Se2": -0.26}, "mean_basin_volumes_Å3": {"Ni": 14.6, "Rh": 16.3, "Se": 21.5}}, "structure": {"cell": {"a": 10.239}, "sites": [["Ni", "4a", 0, 0, 0], ["Rh", "4c", 0.25, 0.25, 0.25], ["Rh", "16e", 0.6269, 0.6269, 0.6269], ["Se", "16e", 0.3838, 0.3838, 0.3838], ["Se", "16e", 0.8698, 0.8698, 0.8698]], "relaxed_in": "r²SCAN", "starting_structure": "a calculated one from the Alexandria database"}, "ground_state": {"method": "r²SCAN", "program": "our DFT code", "energy_above_hull_meV_per_atom": 28, "magnetic_order": "none"}, "run_times": {"this_property": ["Our DFT code, r²SCAN single point with Bader charges (14 atoms, 7×7×7 k-mesh): 68 s on 4 vCPUs (Intel Xeon)."]}}